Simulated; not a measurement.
{"material": "amorphous Sb₂₅Ge₁₁Se₆₄", "nominal_atomic_percent": {"Ge": 11.0, "Sb": 25.0, "Se": 64.0}, "how_its_cells_were_made": "A learned potential (a NEP) cooled 6 melts of about 100 atoms (starting temperature 1200 K) at 0.7 K/ps, under 0.3 GPa, and another, PET-MAD, annealed them. VASP, in r²SCAN+rVV10 without spin, then relaxed each glass's atoms and volume at 0 K. The melts were cooled under a load, which was chosen to bring six trial glasses near their measured densities. So fast a quench leaves more disorder than a real glass has, and the composition may really crystallise or unmix.", "cell": "Number 3 of 6. One cell's values scatter about the glass's.", "atoms_in_the_cell": {"Ge": 11, "Sb": 24, "Se": 62}, "structure": {"method": "A learned potential's quench, last relaxed in r²SCAN+rVV10 by our DFT code.", "cubic_cell_side_angstrom": 14.403, "positions_angstrom": {"Ge": [[6.51, 5.49, 10.22], [8.64, 4.38, 12.95], [0.37, 8.17, 7.95], [13.6, 2.49, 12.98], [8.81, 5.55, 3.41], [2.69, 6.03, 3.05], [11.81, 12.71, 2.24], [0.5, 1.22, 6.03], [5.63, 10.62, 7.79], [8.07, 8.45, 5.85], [7.67, 13.66, 9.42]], "Sb": [[13.28, 4.03, 3.45], [6.99, 1.66, 4.18], [4.6, 13.8, 1.39], [9.06, 13.06, 4.47], [7.31, 10.15, 10.95], [11.09, 0.38, 13.61], [9.11, 3.19, 9.23], [3.62, 7.16, 9.0], [11.78, 9.87, 4.85], [2.45, 8.75, 0.96], [5.63, 0.66, 12.14], [0.86, 12.83, 7.88], [3.46, 2.78, 4.67], [13.35, 9.1, 1.59], [2.88, 3.14, 13.89], [10.12, 11.61, 8.27], [4.81, 9.06, 4.3], [1.99, 14.31, 11.29], [0.97, 9.01, 11.71], [12.3, 11.63, 11.53], [6.77, 7.36, 13.63], [1.6, 11.81, 3.27], [11.0, 5.24, 6.3], [0.37, 4.97, 9.72]], "Se": [[10.47, 0.15, 2.82], [7.06, 9.94, 13.52], [4.38, 10.43, 2.13], [12.69, 0.79, 11.56], [10.13, 3.06, 11.68], [4.23, 5.26, 4.66], [7.82, 12.69, 11.59], [1.67, 8.11, 3.58], [8.68, 0.81, 5.92], [4.71, 2.05, 0.97], [8.68, 5.75, 9.31], [9.94, 14.2, 9.06], [2.97, 13.85, 8.97], [5.93, 13.71, 3.68], [13.57, 1.53, 4.09], [4.91, 10.85, 10.03], [1.78, 9.61, 9.24], [2.22, 6.23, 11.05], [13.15, 7.0, 9.25], [6.07, 0.95, 9.58], [9.2, 6.67, 13.0], [11.87, 7.23, 3.53], [8.6, 3.32, 0.7], [1.37, 4.17, 2.47], [13.56, 5.09, 5.8], [1.97, 13.74, 5.67], [12.54, 11.03, 9.03], [1.86, 6.43, 7.21], [5.8, 7.56, 11.19], [11.93, 2.61, 0.28], [9.95, 7.17, 2.16], [0.91, 10.99, 0.86], [3.99, 6.61, 1.14], [0.46, 11.71, 11.9], [6.68, 8.48, 7.79], [10.15, 3.76, 4.25], [0.24, 7.42, 0.14], [4.91, 4.83, 8.66], [10.22, 8.79, 6.77], [7.32, 9.95, 4.22], [14.18, 9.58, 6.19], [7.06, 12.48, 7.34], [2.23, 14.14, 2.33], [7.59, 6.18, 5.36], [3.27, 9.38, 12.92], [13.79, 4.71, 12.21], [3.87, 10.66, 6.19], [11.17, 12.45, 6.05], [3.57, 2.25, 11.44], [11.34, 9.59, 14.37], [5.52, 2.3, 6.18], [6.41, 4.07, 12.16], [1.9, 2.98, 6.72], [13.52, 12.45, 3.92], [13.64, 0.5, 7.89], [3.91, 13.12, 12.57], [11.43, 3.38, 8.1], [0.98, 1.43, 14.18], [7.13, 4.7, 1.91], [12.91, 13.2, 0.23], [11.9, 9.13, 12.09], [10.32, 10.89, 2.48]]}}, "density": {"method": "The volume that VASP's r²SCAN+rVV10 gave after the learned potential's quench.", "known_error": "It was about 4% under the measured density in 32 chalcogenide glasses and films.", "g_per_cm3": 4.79}, "thermal_conductivity": {"method": "Calculated by the harmonic theory of Allen and Feldman, in r²SCAN+rVV10 without spin, by our plane-wave PAW DFT code. That relaxed the cell's atoms again at its volume, to 0.003 eV/Å, and found its force constants by perturbation theory, at 300 eV and Γ. They were interpolated to 4×4×4 wavevectors. The long-ranged forces of the Born charges are left out in this cell, where the filled and empty levels at that k-point, which may be a defect's, lie within 0.5 eV, and the levels there are smeared by 0.05 eV. A mode's diffusivity sums its couplings to the others by the heat flux, and we gave that sum's delta function a Gaussian's standard deviation of 0.36 meV, which is four spacings of the lower half of the modes. The modes have Bose–Einstein statistics, and the structure is frozen at every temperature. Anharmonicity, the long free paths of sound waves, any electrons' heat and a film's interfaces are left out.", "known_error": "It usually reads low, and it failed its check on changes. For about 35 chalcogenide glasses and films at room temperature, it gave a median of about 0.75 of the measured value, and 0.6 to 1.15 for eight in ten. Most bulk selenides read about 0.7, as did Ge₂Sb₂Te₅, the best-measured film, while one laboratory's films and two Te-rich glasses mostly read high. It followed the changes among bulk Ge–Ga–Se glasses, but among like tellurides it did worse than assuming none. Other temperatures are unchecked, and many such glasses soften or crystallise below 600 K.", "cautions": ["Some of these results are doubtful; see the notes after them."], "at_300_k_w_per_m_k": 0.149, "along_x_y_and_z_at_300_k_w_per_m_k": [0.142, 0.148, 0.156], "by_temperature_w_per_m_k": {"100 K": 0.136, "150 K": 0.143, "200 K": 0.146, "250 K": 0.148, "300 K": 0.149, "400 K": 0.149, "500 K": 0.15, "600 K": 0.15}, "notes_on_the_results": {"cautions": ["In this cell, some interpolated modes away from Γ are imaginary, and are left out."]}}, "run_times": ["r²SCAN+rVV10 relaxation, perturbation theory and Allen–Feldman sums in our DFT code (97 atoms): 1,125 s on 16 vCPUs (AMD EPYC)."]}